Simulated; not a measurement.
{"what": "The least recoil energy that knocks Al off a surface, as in sputtering and in the ion step of plasma atomic layer etching", "surface": "bare Al(111)", "kick": "It's given to the Al atom, 25° from the outward normal, towards one azimuth that was drawn at random from those with no atom straight ahead.", "series": "Other records change the material, its ending, the modifier, its coverage, the kicked atoms or the angle.", "method": "Born–Oppenheimer molecular dynamics in plane-wave PAW DFT, with r²SCAN in VASP, a cutoff of 400 eV and no dipole correction. It has a shifted 2×2 mesh, Gaussian smearing of 0.2 eV, whose free energy it follows, and the PAW file Al.", "search": "The kicked atoms are given one common velocity, and the rest start still, at 0 K. Velocity Verlet moves them on VASP's forces, with no thermostat and a time step that keeps each move under about 0.1 Å. As bonds stretch, the electrons are solved again from spin-polarised starts, and a lower state is taken. A trial near the threshold then goes back to about where that state became the lower. The energy that it still gains is added to the outward motion of the kicked atoms and their ligands. A trial ends once the leading atom has turned back, or has come clear, with whatever it carries, by 2.5 Å more than the covalent radii's sum and at least 4 Å, or by 0.8 Å less once it's over the whole slab and pulled by under 0.2 eV/Å. One that does neither in 1.6 ps or 700 steps, or that nears the slab's next image, counts as not leaving. One that is clear counts as leaving if it has energy to spare. That is its kinetic energy along the normal, less the binding that remains and the numerical drift of the total energy, of which a hot molecule, or one with atoms that weren't kicked, is charged only its rise's share. The binding comes from the slab and the fragment calculated apart, each neutral and as it stands. Kicks are tried until one that takes it off and one that doesn't lie within 6%. That assumes that a stronger kick never does less, which can fail where the atom runs into others or can take them with it. Where that seemed likely, a weaker kick was tried too.", "limits": "This is one site and one direction, and counts only the first flight. What leaves is taken to be neutral, and the electrons stay in their lowest state that was found. Their total spin is free to change, which a real flight may be too quick for, and would then cost more. There are no vibrations, which would spread the threshold, and no spin–orbit coupling, which would lower it for a heavy open-shell atom. It isn't the ion energy at which sputtering begins, since an ion passes on only part of its energy, and that has to be turned outwards.", "check_against_measurements": "Three thresholds in r²SCAN were checked against electron-beam damage. A threshold's largest part is the energy to free an atom, which was checked by 24 elements' cohesive energies, without zero-point or spin–orbit terms. In r²SCAN those are a mean of 0.36 eV (6%) off, and the differences between elements 0.51 eV (25%), of which 94% have the right sign. The three thresholds meet the marks that were set beforehand, but those differences miss theirs, of 20%, so a comparison between elemental solids is rough. Al's own cohesive energy is 3.61 eV, 6.5% over the measured one (Kittel, 2005).", "slab": "Al₆₀, over 83 Å². The slab was cut from the bulk crystal, with 5 atomic layers. The lowest 2 are held at the bulk's places. Its lattice is r²SCAN+rVV10's, from our DFT code. Its free atoms were relaxed in r²SCAN in VASP, to a largest force of 0.03 eV/Å. The relaxation was local, and in this one cell, so it can miss a reconstruction of the real face.", "threshold_in_r²SCAN": {"eV": 5.15, "between_eV": [5.1, 5.38], "found": "where the spare energy vanishes, by interpolation", "the_Al_leaves_just_above_it_as": "Al", "ratio_to_the_frozen_removal_energy": 1.23, "note": "After a kick of 5.1 eV, Al comes clear, but too slowly along the normal to get away. It then still has 0.6 eV of sideways motion, and wasn't followed further, so it might bounce off, and a kick under this threshold remove it in the end."}, "the_kicked_atoms": {"about": "In r²SCAN, before the kick. Bonds are judged by distance, up to 1.25 times the covalent radii's sum, but none is counted between a compound's cations, and only one for an H on a non-metal. Bader's charges scatter by about 0.1 e between like atoms.", "kicked_mass_Da": 27.0, "depth_of_the_Al_under_the_highest_atom_Å": 0.0, "bonds_to_the_rest_Å": {"Al–Al": [2.82, 2.82, 2.82, 2.82, 2.82, 2.82, 2.86, 2.86, 2.86]}, "Bader_charges_e": {"the_kicked_Al": 0.01, "mean_of_the_atoms_that_hold_it": {"Al": 0.0}}}, "frozen_removal_energy": {"about": "The energy to take the kicked atoms far away with every atom frozen, theirs and the slab's, as single points on the r²SCAN structure. The slab and the free atoms are each neutral, and each the lowest that a few starting spins led to. The other methods start from r²SCAN's electronic states, and only rVV10 has long-range dispersion. Nothing relaxes, so it's more than a desorption energy.", "eV": {"r²SCAN": 4.2, "r²SCAN+rVV10": 4.36, "PBEsol": 4.41, "RPBE": 3.64}, "the_methods": "agree that it costs energy", "spread_eV": 0.77, "spread_%_of_r²SCAN's": 18.3, "moments_in_r²SCAN_μB": {"free Al": 1, "the slab that is left": 0.0}}, "trials_in_r²SCAN": [{"kick_eV": 5.1, "outcome": "Al comes clear, but would fall back", "after_fs": 185, "steps_calculated": 75, "highest_rise_Å": 5.32, "kinetic_energy_along_the_normal_eV": 0.14, "binding_that_remains_eV": 0.21, "spare_eV": -0.05, "gained_by_changes_of_spin_state_eV": 0.01, "drift_of_the_total_energy_%_of_the_kick": -0.5}, {"kick_eV": 5.38, "outcome": "Al leaves", "after_fs": 153, "steps_calculated": 76, "highest_rise_Å": 5.28, "kinetic_energy_along_the_normal_eV": 0.42, "binding_that_remains_eV": 0.22, "spare_eV": 0.21, "gained_by_changes_of_spin_state_eV": 0.04, "drift_of_the_total_energy_%_of_the_kick": 0.0}, {"kick_eV": 6.813, "outcome": "Al leaves", "after_fs": 107, "steps_calculated": 65, "highest_rise_Å": 5.2, "kinetic_energy_along_the_normal_eV": 1.78, "binding_that_remains_eV": 0.2, "spare_eV": 1.6, "gained_by_changes_of_spin_state_eV": 0.02, "drift_of_the_total_energy_%_of_the_kick": -0.3}], "the_slowest_flight_that_left": {"about": "In r²SCAN, after the kick of 5.38 eV. The rise, the kinetic energy and the pull are along the normal, for the centre of mass of the kicked atoms with any ligands that hung on them, less any that have broken away. Their moment is that within the PAW spheres, which hold only part of it.", "columns": ["fs", "rise_Å", "kinetic_energy_eV", "the_cell's_potential_energy_eV", "pull_back_eV_per_Å", "moment_μB"], "rows": [[10.12, 0.56, 4.16, 0.39, 0.68, 0.0], [19.36, 1.06, 3.85, 0.87, 0.56, 0.0], [29.1, 1.56, 3.54, 1.27, 0.7, 0.0], [39.37, 2.06, 3.13, 1.72, 0.96, 0.0], [50.34, 2.56, 2.6, 2.22, 1.14, 0.0], [62.27, 3.04, 2.04, 2.73, 1.17, 0.0], [75.45, 3.51, 1.51, 3.19, 1.05, 0.0], [92.78, 4.02, 1.0, 3.63, 0.89, 0.0], [115.39, 4.56, 0.65, 3.95, 0.47, 0.09], [140.2, 5.05, 0.47, 4.15, 0.27, 0.12]], "hardest_pull_eV_per_Å": 1.18, "at_a_rise_of_Å": 2.96, "as_Al_comes_clear": {"angle_from_the_normal_deg": 51, "kinetic_energy_of_its_sideways_motion_eV": 0.63, "kinetic_energy_of_the_slab_eV": 0.12, "largest_move_of_an_atom_of_the_slab_Å": 0.51}}, "least_energy_of_a_particle_that_could_give_the_kick": {"about": "By the kinematics of one elastic head-on collision, from the r²SCAN threshold. They hold only for one direct hit from behind the atom, as by an electron that has crossed a thin foil, and aren't thresholds for a plasma's ions.", "an_ion_eV": {"He": 11.5, "Ne": 5.26, "Ar": 5.36, "Kr": 6.99, "Xe": 9.11}, "an_electron_keV": 59.9}, "tests_of_the_method": {"The frozen removal energy in r²SCAN on a shifted 4×4 mesh": {"eV": 4.29, "difference_eV": 0.1, "difference_%": 2.3}}, "structure": {"about": "In Å, with atoms counted from 0.", "cell": [[9.77, 0.0, 0.0], [-4.885, 8.461, 0.0], [0.0, 0.0, 23.3]], "symbols": ["Al", "Al", "Al", "Al", "Al", "Al", "Al", "Al", "Al", "Al", "Al", "Al", "Al", "Al", "Al", "Al", "Al", "Al", "Al", "Al", "Al", "Al", "Al", "Al", "Al", "Al", "Al", "Al", "Al", "Al", "Al", "Al", "Al", "Al", "Al", "Al", "Al", "Al", "Al", "Al", "Al", "Al", "Al", "Al", "Al", "Al", "Al", "Al", "Al", "Al", "Al", "Al", "Al", "Al", "Al", "Al", "Al", "Al", "Al", "Al"], "positions": [[-1.628, 2.82, 2.0], [-1.628, 5.64, 2.0], [-4.071, 7.051, 2.0], [0.814, 1.41, 2.0], [0.814, 4.23, 2.0], [3.256, 0.0, 2.0], [3.256, 2.82, 2.0], [3.256, 5.64, 2.0], [0.814, 7.051, 2.0], [5.699, 1.41, 2.0], [5.699, 4.23, 2.0], [8.141, 0.0, 2.0], [-0.814, 1.41, 4.303], [-0.814, 4.23, 4.303], [-3.256, 5.64, 4.303], [1.628, 0.0, 4.303], [1.628, 2.82, 4.303], [-0.814, 7.051, 4.303], [4.071, 1.41, 4.303], [4.071, 4.23, 4.303], [1.628, 5.64, 4.303], [6.513, 0.0, 4.303], [6.513, 2.82, 4.303], [4.071, 7.051, 4.303], [-0.003, -0.005, 6.67], [-0.003, 2.815, 6.67], [-2.446, 4.225, 6.67], [-2.445, 7.046, 6.67], [2.439, 1.405, 6.67], [-0.003, 5.635, 6.67], [4.882, -0.005, 6.67], [4.882, 2.815, 6.67], [2.439, 4.225, 6.67], [2.439, 7.046, 6.67], [7.324, 1.405, 6.67], [4.882, 5.635, 6.67], [-4.079, 7.037, 9.029], [0.806, 1.396, 9.029], [-1.636, 2.806, 9.028], [-1.636, 5.627, 9.028], [3.249, -0.014, 9.029], [0.805, 4.217, 9.029], [0.806, 7.037, 9.029], [5.691, 1.396, 9.029], [3.248, 2.807, 9.03], [3.248, 5.627, 9.029], [8.134, -0.014, 9.029], [5.691, 4.217, 9.029], [-3.26, 5.634, 11.379], [1.625, -0.007, 11.38], [-0.818, 1.403, 11.38], [-0.818, 4.224, 11.379], [-0.818, 7.044, 11.379], [1.624, 2.814, 11.38], [1.624, 5.634, 11.379], [6.51, -0.007, 11.38], [4.067, 1.404, 11.379], [4.067, 4.224, 11.379], [4.067, 7.044, 11.379], [6.51, 2.814, 11.378]], "held_atoms": [0, 1, 2, 3, 4, 5, 6, 7, 8, 9, 10, 11, 12, 13, 14, 15, 16, 17, 18, 19, 20, 21, 22, 23], "kicked_atoms": [59], "direction_of_the_kick": [0.397, 0.145, 0.906], "moves_of_over_0.2_Å_by_the_end_of_the_trial_at_5.38_eV": {"Al 38": [0.03, 0.03, 0.27], "Al 50": [0.08, 0.03, 0.24], "Al 51": [0.05, 0.0, 0.5], "Al 59": [3.03, 0.94, 5.28]}}, "run_times": ["r²SCAN relaxation in VASP (60 atoms): 299 s on 32 vCPUs (AMD EPYC).", "single point in VASP (r²SCAN), 7 runs (59 to 60 atoms): 80 to 643 s each on 32 vCPUs (AMD EPYC, Intel Xeon).", "single points of a free atom or molecule in VASP, in several spin states (r²SCAN) (1 atoms): 30 s on 16 vCPUs (AMD EPYC).", "a leg of a r²SCAN trajectory in VASP, 4 runs (60 atoms): 1,168 to 5,284 s each on 32 vCPUs (AMD EPYC, Intel Xeon).", "single points in VASP (r²SCAN, r²SCAN+rVV10, PBEsol, RPBE), 2 runs (59 to 60 atoms): 93 to 131 s each on 32 vCPUs (AMD EPYC).", "single points of a free atom or molecule in VASP, in several spin states (r²SCAN, r²SCAN+rVV10, PBEsol, RPBE) (1 atoms): 40 s on 16 vCPUs (AMD EPYC).", "r²SCAN single point in VASP, with Bader's charges by critic2 (60 atoms): 109 s on 32 vCPUs (AMD EPYC)."]}